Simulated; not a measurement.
{"formula": "CCl4", "space_group": "P2_1/c", "property": "orbital make-up of the electronic states", "method": {"name": "r²SCAN+rVV10, with Löwdin's projections of the states", "program": "our DFT code", "known_error": "In our tests on 61 crystals, our DFT code and VASP agreed within 0.05 eV on a centre and 1 point on a share nine times in ten, but another choice of orbitals often changes a share by 10 to 60% of itself, and typically moves a centre by 0.1 eV, or by 0.3 for an early metal's d and 0.7 for a metal's p."}, "notes": ["Our DFT code projects the states on free atoms' orbitals, made orthogonal by Löwdin's method, and our own script averages over energy, so counts and shares are approximate.", "A shell's centre is the mean energy of the middle 80% of its filled states, over all its element's atoms, and its marks are the means around their 10% and 90% points. Its count includes its share of the bonds, so a formally empty shell has one too.", "Energies are from the valence-band top, and states are counted down to −17 eV. A shell may have gaps between its marks, so its centre is a mean and needn't be a level. Weight in a distant band can pull a mark far out, and the centre too.", "The shares of the highest filled and the lowest empty state are means over any states that are degenerate with them. Those within 0.3 eV can differ, since a flatter band nearby can outweigh that state.", "The remaining notes are on the crystal's structure and ground state.", "In a crystal of molecules, the gap in r²SCAN+rVV10 was typically 35 to 45% narrower than by G₀W₀ in our tests."], "caution": "Some of these results are doubtful; see the notes after them.", "values": {"filled_shells": {"C 2p": {"electrons_per_atom": 2.8, "centre_eV": null, "lower_mark_eV": null, "upper_mark_eV": -5.4}, "Cl 3p": {"electrons_per_atom": 5.0, "centre_eV": -1.88, "lower_mark_eV": -5.8, "upper_mark_eV": -0.3}}, "shares_within_0.3_eV_of_the_valence_band_top_percent": {"Cl 3p": 100}, "shares_within_0.3_eV_of_the_conduction_band_bottom_percent": {"Cl 3p": 51, "C 2p": 1, "the rest": 48}, "shares_of_the_highest_filled_state_percent": {"Cl 3p": 100}, "shares_of_the_lowest_empty_state_percent": {"Cl 3p": 51, "C 2p": 1, "the rest": 48}}, "structure": {"cell": {"a": 9.157, "b": 5.819, "c": 9.297, "beta": 104.15}, "sites": [["C", "4e", 0.2491, 0.0664, 0.1559], ["Cl", "4e", 0.0946, 0.5733, 0.7021], ["Cl", "4e", 0.2014, 0.1423, 0.6111], ["Cl", "4e", 0.2917, 0.5722, 0.5016], ["Cl", "4e", 0.4083, 0.0535, 0.309]], "relaxed_in": "r²SCAN+rVV10", "starting_structure": "a calculated one from the Materials Cloud three-dimensional crystals database, as copied in the data set Massive Atomic Diversity"}, "ground_state": {"method": "r²SCAN+rVV10", "program": "our DFT code", "energy_above_hull_meV_per_atom": 0, "magnetic_order": "none"}, "notes_on_the_results": {"notes": ["Part of C 2p lies far down, among the s bands, which pull its lower mark down to −14.9 eV, and can pull its centre too, which comes out at −8.52 eV, so neither is given as a value.", "The rest of the states lies in shells that aren't named, such as most elements' outer s, or in no orbital, as between the atoms. At the conduction-band bottom it is so large that the named shells are a poor description."]}, "run_times": {"this_property": ["Our DFT code, r²SCAN+rVV10 single point with density of states (20 atoms, 45 k-points, 420-point k-mesh for the density of states): 46 s on 16 vCPUs (AMD EPYC)."]}}